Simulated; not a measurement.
{"formula": "Ba3YbTa2O9", "space_group": "P-3m1", "property": "Bader charges", "method": {"name": "r²SCAN, with Bader's analysis of the density", "program": "our DFT code", "known_error": "In our tests on over 100 crystals, our DFT code's and VASP's mean charges of an element differed by 0.01 e in the median, and by about 0.3 e at most, in perchlorates, where our DFT code's match a calculation with all the electrons."}, "notes": ["A Bader charge is not an oxidation state: in a salt it's usually smaller, and in an alloy it also counts how the atoms share the space.", "Our own script averages the atoms' charges, and gives any maximum of the density on a bond between two like atoms of a non-metal or metalloid to those atoms.", "Electrons between the atoms, as in an electride, count as an atom's unless the density has a maximum there.", "The values leave out spin–orbit coupling.", "The remaining notes are on the crystal's structure and ground state.", "r²SCAN binds trivalent Yb too weakly, by about 0.6 eV for each Yb atom beyond its usual error, and divalent YbCl₂ by 0.4, in our tests against measurement."], "caution": "The crystal's structure or ground state is in some doubt; see the notes after the results.", "values": {"mean_charges_e": {"Ba": 1.58, "Yb": 1.78, "Ta": 2.91, "O": -1.37}, "mean_basin_volumes_Å3": {"Ba": 22.5, "Yb": 12.6, "Ta": 9.2, "O": 13.5}}, "structure": {"cell": {"a": 5.909, "c": 7.279}, "sites": [["Ba", "1a", 0, 0, 0], ["Ba", "2d", "1/3", "2/3", 0.3326], ["Yb", "1b", 0, 0, 0.5], ["Ta", "2d", "1/3", "2/3", 0.8332], ["O", "3e", 0.5, 0, 0], ["O", "6i", 0.1766, 0.8234, 0.6849]], "relaxed_in": "r²SCAN", "starting_structure": "a calculated one from the Open Quantum Materials Database"}, "ground_state": {"method": "r²SCAN", "program": "our DFT code", "energy_above_hull_meV_per_atom": 0, "magnetic_order": "none"}, "notes_on_the_results": {"notes": ["The remaining notes are on the crystal's structure and ground state.", "r²SCAN puts ytterbium's filled 4f states too high, which often closes a gap. In that functional the crystal's electrons nearly fill whole bands, so the real one may well be a semiconductor.", "Spin–orbit coupling takes the ground state's density of states at the Fermi level from 0.24 to 1.65 per eV per atom. So large a change may come from a sharp peak, and is then unreliable."]}, "run_times": {"this_property": ["Our DFT code, r²SCAN single point with Bader charges (15 atoms, 576 k-points): 21 s on 16 vCPUs (Intel Xeon)."]}}